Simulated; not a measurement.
{"formula": "SrNiSi", "space_group": "P2_13", "property": "electric field gradients and quadrupole couplings", "method": {"name": "r²SCAN", "program": "our DFT code", "known_error": "In our tests on 74 crystals, 83 quadrupole couplings of various elements lay typically 10% from the measured ones, and within 25% four times in five, though small ones can be far off."}, "notes": ["The gradients are for atoms at rest. Vzz is the tensor's principal value of largest size. A coupling is the size of eQVzz/h, for the isotope's tabulated quadrupole moment Q (Stone, IAEA, INDC(NDS)-0833, 2021).", "The gradient at Ni is less sure than the known error says. In our repeats of gradients over 0.3 × 10²¹ V/m² that passed our other checks, our DFT code's and VASP's sizes differed by over a quarter at 17 of 48 sites of Ni and 12 of 44 of Ir, against 4% of all others."], "caution": "Some of these results are doubtful; see the notes after them.", "values": {"sites": {"Sr": {"Vzz_1e21_V_per_m2": -2.52, "asymmetry": 0.0, "isotope": "87Sr", "quadrupole_coupling_size_MHz": 18.6, "highest_NQR_line_MHz": 3.1}, "Ni": {"Vzz_1e21_V_per_m2": 0.97, "asymmetry": 0.0, "Vzz_axis": "along ⟨111⟩", "isotope": "61Ni", "quadrupole_coupling_size_MHz": 3.78, "highest_NQR_line_MHz": 1.89}, "Si": {"Vzz_1e21_V_per_m2": 4.38, "asymmetry": 0.0}}}, "structure": {"cell": {"a": 6.287}, "sites": [["Sr", "4a", 0.1105, 0.1105, 0.1105], ["Ni", "4a", 0.8431, 0.8431, 0.8431], ["Si", "4a", 0.4035, 0.4035, 0.4035]], "relaxed_in": "r²SCAN", "starting_structure": "a calculated one from the Open Quantum Materials Database"}, "ground_state": {"method": "r²SCAN", "program": "our DFT code", "energy_above_hull_meV_per_atom": 0, "magnetic_order": "none"}, "notes_on_the_results": {"notes": ["Among the atoms of Ni, Vzz lies along 4 different directions.", "By Löwdin's projections, Ni's d orbitals hold 8.91 electrons, and dxy + dx²−y² − (dxz + dyz)/2 − dz² is −0.28, with z along the axis of Vzz. These counts move charge from anions to cations, so they compare only between sites with like neighbours, and to about 0.03 electron. A positive imbalance makes Vzz more positive, but uneven p orbitals, which aren't counted, often outweigh it.", "At Sr and Si, a coarser mesh of k-points may change the gradient by up to a quarter, or by 0.04 × 10²¹ V/m² where it is small."]}, "run_times": {"this_property": ["Our DFT code, r²SCAN single point with electric field gradients, 2 runs (12 atoms): 19 s (432 k-points) and 25 s (686 k-points) on 4 vCPUs (AMD EPYC).", "Our DFT code, r²SCAN single point (12 atoms, 432 k-points): 29 s on 4 vCPUs (AMD EPYC).", "Together these used 4.9 vCPU-minutes."]}}